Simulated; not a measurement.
{"formula": "Mn2Fe4GeSi", "space_group": "P-4m2", "property": "orbital make-up of the electronic states", "method": {"name": "r²SCAN, with Löwdin's projections of the states", "program": "our DFT code", "known_error": "In our tests on 61 crystals, our DFT code and VASP agreed within 0.05 eV on a centre and 1 point on a share nine times in ten, but another choice of orbitals often changes a share by 10 to 60% of itself, and typically moves a centre by 0.1 eV, or by 0.3 for an early metal's d and 0.7 for a metal's p."}, "notes": ["Our DFT code projects the states on free atoms' orbitals, made orthogonal by Löwdin's method, and our own script averages over energy, so counts and shares are approximate.", "A shell's centre is the mean energy of the middle 80% of its filled states, over all its element's atoms, and its marks are the means around their 10% and 90% points. Its count includes its share of the bonds, so a formally empty shell has one too.", "Energies are from the Fermi level, and states are counted down to −12 eV, or −17 for Ge 4s, Ge 4p and Si 3p. A shell may have gaps between its marks, so its centre is a mean and needn't be a level. Weight in a distant band can pull a mark far out, and the centre too.", "Densities of states are of both spins, and are converged to about 5%, except beside narrow peaks and in dips. Those at the Fermi level are averaged over about 0.1 eV, so beside a steep edge they take in its tail.", "The rest of the states lies in shells that aren't named, such as most elements' outer s, or in no orbital, as between the atoms. Most metals' empty p shells aren't projected on, so their neighbours' counts and shares take in part of that weight.", "The remaining notes are on the crystal's structure and ground state.", "r²SCAN puts the magnetic metals Cr, Fe and Co too low in energy beside many of their compounds, so one that has been made can seem unstable, most of all where that element is among its competing phases.", "r²SCAN can give a metal moments that are too large, or that the real one lacks, and can choose the wrong order."], "caution": "The crystal's structure or ground state is in some doubt; see the notes after the results.", "structure": {"cell": {"a": 3.779, "c": 6.72}, "sites": [["Mn", "2g", 0, 0.5, 0.2554], ["Fe", "1a", 0, 0, 0], ["Fe", "1c", 0.5, 0.5, 0.5], ["Fe", "2g", 0, 0.5, 0.7423], ["Ge", "1b", 0.5, 0.5, 0], ["Si", "1d", 0, 0, 0.5]], "relaxed_in": "r²SCAN", "starting_structure": "a calculated one from the Open Quantum Materials Database"}, "values": {"filled_shells": {"Mn 3d": {"electrons_per_atom": 5.9, "centre_eV": -2.42, "lower_mark_eV": -4.8, "upper_mark_eV": -0.7}, "Fe 3d": {"electrons_per_atom": 6.8, "centre_eV": -2.54, "lower_mark_eV": -4.7, "upper_mark_eV": -0.8}, "Ge 4s": {"electrons_per_atom": 1.4, "centre_eV": -10.11, "lower_mark_eV": -11.5, "upper_mark_eV": -5.3}, "Ge 4p": {"electrons_per_atom": 3.3, "centre_eV": -4.56, "lower_mark_eV": -6.7, "upper_mark_eV": -1.7}, "Si 3p": {"electrons_per_atom": 3.2, "centre_eV": -4.65, "lower_mark_eV": -6.7, "upper_mark_eV": -1.8}}, "states_at_the_fermi_level_per_eV_per_atom": 0.59, "mean_states_per_eV_per_atom_in_ranges_from_the_fermi_level": {"−1.5 to 0 eV": 0.94, "−0.3 to 0 eV": 0.62, "0 to 0.3 eV": 0.51, "0 to 1.5 eV": 0.62}, "shares_at_the_fermi_level_percent": {"Fe 3d": 46, "Mn 3d": 33, "Ge 4p": 6, "Si 3p": 5, "Ge 4s": 1, "the rest": 10}, "states_at_the_fermi_level_per_eV_per_atom_of_its_element": {"Mn 3d": 0.78, "Fe 3d": 0.54, "Ge 4s": 0.039, "Ge 4p": 0.26, "Si 3p": 0.25}}, "ground_state": {"method": "r²SCAN", "program": "our DFT code", "energy_above_hull_meV_per_atom": 73, "magnetic_order": "ferromagnetic"}, "notes_on_the_results": {"notes": ["Within 1.5 eV of the Fermi level the density of states, per eV and atom and averaged over about 0.1 eV, is highest (1.84) at −1.05 eV. It stays above half of that from −1.28 to −0.73 eV. Within 1.5 eV of the Fermi level it is lowest (0.50) at +0.15 eV.", "The remaining notes are on the crystal's structure and ground state.", "The crystal's relaxation moved far from the starting structure."]}, "run_times": {"this_property": ["Our DFT code, r²SCAN single point with density of states (8 atoms, 486 k-points, 2,890-point k-mesh for the density of states, spin-polarised): 61 s on 16 vCPUs (Intel Xeon)."]}}